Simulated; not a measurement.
{"formula": "Rh2Ti4S9", "space_group": "P-3c1", "property": "orbital make-up of the electronic states", "method": {"name": "r²SCAN, with Löwdin's projections of the states", "program": "our DFT code", "known_error": "In our tests on 61 crystals, our DFT code and VASP agreed within 0.05 eV on a centre and 1 point on a share nine times in ten, but another choice of orbitals often changes a share by 10 to 60% of itself, and typically moves a centre by 0.1 eV, or by 0.3 for an early metal's d and 0.7 for a metal's p."}, "notes": ["Our DFT code projects the states on free atoms' orbitals, made orthogonal by Löwdin's method, and our own script averages over energy, so counts and shares are approximate.", "A shell's centre is the mean energy of the middle 80% of its filled states, over all its element's atoms, and its marks are the means around their 10% and 90% points. Its count includes its share of the bonds, so a formally empty shell has one too.", "Energies are from the Fermi level, and states are counted down to −12 eV, or −17 for Ti 3d and S 3p. A shell may have gaps between its marks, so its centre is a mean and needn't be a level. Weight in a distant band can pull a mark far out, and the centre too.", "Densities of states are of both spins, and are converged to about 5%, except beside narrow peaks and in dips. Those at the Fermi level are averaged over about 0.1 eV, so beside a steep edge they take in its tail.", "The rest of the states lies in shells that aren't named, such as most elements' outer s, or in no orbital, as between the atoms. Most metals' empty p shells aren't projected on, so their neighbours' counts and shares take in part of that weight."], "structure": {"cell": {"a": 5.96, "c": 16.875}, "sites": [["Rh", "4c", 0, 0, 0.1584], ["Ti", "4d", "1/3", "2/3", 0.0027], ["Ti", "4d", "1/3", "2/3", 0.3264], ["S", "6f", 0.3174, 0, 0.25], ["S", "12g", 0.0019, 0.3442, 0.9147]], "relaxed_in": "r²SCAN", "starting_structure": "a calculated one from the Alexandria database"}, "values": {"filled_shells": {"Rh 4d": {"electrons_per_atom": 7.9, "centre_eV": -3.08, "lower_mark_eV": -5.8, "upper_mark_eV": -1.1}, "Ti 3d": {"electrons_per_atom": 2.7, "centre_eV": -3.22, "lower_mark_eV": null, "upper_mark_eV": -0.2}, "S 3p": {"electrons_per_atom": 4.6, "centre_eV": -4.19, "lower_mark_eV": -6.2, "upper_mark_eV": -1.8}}, "states_at_the_fermi_level_per_eV_per_atom": 0.45, "mean_states_per_eV_per_atom_in_ranges_from_the_fermi_level": {"−1.5 to 0 eV": 0.4, "−0.3 to 0 eV": 0.53, "0 to 0.3 eV": 0.54, "0 to 1.5 eV": 0.84}, "shares_at_the_fermi_level_percent": {"Ti 3d": 60, "S 3p": 17, "Rh 4d": 17, "the rest": 6}, "states_at_the_fermi_level_per_eV_per_atom_of_its_element": {"Rh 4d": 0.56, "Ti 3d": 1.02, "S 3p": 0.13}}, "ground_state": {"method": "r²SCAN", "program": "our DFT code", "energy_above_hull_meV_per_atom": 81, "magnetic_order": "none"}, "notes_on_the_results": {"notes": ["Part of Ti 3d lies far down, among the s bands, which pull its lower mark down to −8.3 eV, so that isn't given as a value.", "Within 1.5 eV of the Fermi level the density of states, per eV and atom and averaged over about 0.1 eV, is highest (1.18) at +1.40 eV. Unaveraged, it is under 0.002, as in a gap or a very light band, from about −0.92 to −0.57 eV.", "The remaining notes are on the crystal's structure and ground state.", "The crystal's relaxation began in space group C2/c with 30 atoms in the primitive cell, and ended within 0.03 Å of the higher symmetry of space group P-3c1."]}, "run_times": {"this_property": ["Our DFT code, r²SCAN single point with density of states (30 atoms, 147 k-points, 676-point k-mesh for the density of states): 5.2 min on 16 vCPUs (Intel Xeon)."]}}